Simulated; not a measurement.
{"formula": "Sr3YFeO6", "space_group": "R-3c", "property": "refractive index and optical absorption", "method": {"name": "r²SCAN+U by independent particles, moved to HSE06's gap, without excitons, local fields, phonons or spin–orbit coupling", "program": "dft", "known_error": "We have no test on magnets, and in our tests on 54 other crystals with direct gaps over 1.2 eV, it missed the refractive index measured below the gap by 3% on average."}, "notes": ["In a magnet one shift for all transitions is crude, and those within an ion's own shell, which colour many such crystals, are missing.", "The onsets share the error of HSE06's gap. In our tests on 44 magnetic insulators of 3d metals, HSE06 missed the measured gap, mostly an edge of absorption, by 0.7 eV on average, and was usually too wide.", "The remaining notes are on the crystal's structure and ground state.", "In our tests on oxides, the gap in r²SCAN with a U missed measured ones by 0.5 eV on average, and was about as often too wide as too narrow.", "r²SCAN+U can choose the wrong magnetic order, or give one to a crystal that really has none."], "values": {"refractive_index_at_long_wavelengths": 1.95, "electronic_permittivity": 3.82, "refractive_index_at_589_nm": 2.0, "refractive_index_at_589_nm_by_polarisation": {"across c": 1.97, "along c": 2.06}, "birefringence_at_long_wavelengths": 0.079, "birefringence_at_589_nm": 0.09, "abbe_number": 26, "onset_of_direct_absorption_at_1_per_μm_eV": 3.67, "onset_above_band_gap_eV": 0.25, "onset_of_direct_absorption_at_10_per_μm_eV": 4.11, "direct_absorption_at_589_nm_per_μm": 0, "efficiency_of_an_ideal_solar_cell_0.5_μm_thick_by_direct_absorption_percent": 0.8}, "structure": {"cell": {"a": 9.804, "c": 11.37}, "sites": [["Sr", "18e", 0.3664, 0, 0.25], ["Fe", "6b", 0, 0, 0], ["Y", "6a", 0, 0, 0.25], ["O", "36f", 0.021, 0.176, 0.3889]], "relaxed_in": "r²SCAN+U (U = 2.5 eV on Fe)", "starting_structure": "a guess, made by putting other elements into a known structure and scaling its cell"}, "ground_state": {"method": "r²SCAN+U", "program": "dft", "energy_above_hull_meV_per_atom": 27, "magnetic_order": "antiferromagnetic"}, "notes_on_the_results": {"notes": ["Every transition is moved up by 1.00 eV, which makes the least direct gap 3.43 eV, as in HSE06. That is also its band gap, to within 0.02 eV.", "The transition across r²SCAN+U's least direct gap is weak: its Kane energy 2|p|²/m is 0.02 eV, as a mean over polarisations (0.03 across c and 0.00 along c). That is summed over the 2 transitions within about 0.03 eV of the lowest. The first transition at that point whose mean Kane energy is 1 eV or more lies 2.32 eV higher.", "Some polarisation reaches 1 per μm at 3.51 eV, and at 3.82 eV all of them do, a spread of 0.30 eV. By axis, it is first reached at 3.51 eV across c and 3.82 eV along c. In between, the strongest absorption falls back to 0.27 per μm, at 3.62 eV.", "Up to 10 eV, the mean ε₂, smoothed, has peaks of 0.96 at 4.2 eV, 1.7 at 4.8 eV, 2.7 at 5.6 eV and 3.4 at 7.4 eV."]}, "run_times": {"this_property": ["HSE06 single point with band energies (44 atoms, 16 k-points, bands at 4 k-points, spin-polarised): 3.2 min on 32 vCPUs (AMD EPYC).", "r²SCAN+U single point with independent-particle optics, 2 runs (44 atoms, 4×4×4 k-mesh, spin-polarised): 2.3 min (1 k-point for the optics, 163 empty bands) and 38 min (234 empty bands) on 16 vCPUs (AMD EPYC).", "Together these used 12 vCPU-hours."]}}